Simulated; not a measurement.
{"material": "amorphous C₇₀Si₃₀ at 2.154 g/cm³", "nominal_atomic_percent": {"C": 70.0, "Si": 30.0}, "how_its_cells_were_made": "Learned potentials (NEPs) cooled 6 melts of about 100 atoms (starting temperature 3700 to 3900 K) at 32 to 130 K/ps, at the stated density. Of several coolings of each, the amorphous one of lowest energy was annealed by the learned potential PET-MAD. The amorphous ones were 3 from NEP89. VASP, in r²SCAN+rVV10 without spin, then relaxed each glass's atoms at 0 K. Springs hindered gas molecules from forming while it was hot. The density is an input. So fast a quench leaves far more dangling bonds than a real film has, and the composition may really crystallise or unmix.", "cell": "Number 3 of 3. One cell's values scatter about the glass's.", "atoms_in_the_cell": {"C": 70, "Si": 30}, "structure": {"method": "A learned potential's quench, last relaxed in r²SCAN+rVV10 by our DFT code.", "cubic_cell_side_angstrom": 10.907, "positions_angstrom": {"C": [[5.88, 7.65, 7.78], [0.88, 9.3, 8.37], [9.6, 1.14, 4.3], [7.75, 5.03, 10.84], [9.07, 5.33, 0.37], [10.59, 9.72, 7.41], [4.18, 8.46, 3.09], [2.48, 5.39, 6.13], [2.79, 9.29, 9.92], [9.12, 6.04, 4.03], [9.74, 6.42, 10.72], [1.19, 1.83, 1.92], [8.36, 0.39, 4.65], [1.2, 10.29, 3.25], [3.52, 6.61, 7.84], [3.04, 4.95, 3.7], [4.86, 8.55, 5.65], [3.17, 6.27, 3.18], [0.99, 7.73, 10.32], [4.55, 3.7, 9.43], [5.38, 0.97, 10.3], [4.5, 0.08, 9.71], [4.2, 9.94, 1.0], [9.41, 8.84, 7.89], [7.08, 9.39, 6.61], [6.82, 1.92, 1.08], [10.84, 3.59, 3.94], [4.79, 0.28, 3.14], [0.06, 9.62, 5.92], [8.18, 4.04, 5.38], [0.9, 5.26, 10.66], [4.9, 4.47, 10.83], [3.86, 10.01, 10.5], [4.96, 0.09, 1.63], [9.9, 4.39, 1.19], [2.04, 4.88, 7.43], [5.7, 0.98, 0.77], [9.89, 8.09, 8.96], [7.26, 7.7, 8.24], [2.95, 7.83, 1.06], [0.3, 6.61, 0.12], [2.25, 2.06, 2.99], [3.31, 6.58, 6.34], [4.21, 0.25, 8.3], [3.66, 7.4, 3.89], [9.14, 7.15, 9.68], [4.84, 6.85, 8.33], [8.31, 0.98, 7.96], [2.25, 5.18, 9.96], [2.56, 4.58, 4.98], [0.28, 4.19, 0.34], [2.78, 6.48, 1.73], [0.34, 8.35, 9.25], [2.25, 8.23, 10.72], [3.01, 10.65, 7.79], [7.83, 6.86, 9.23], [1.23, 1.52, 5.66], [5.79, 8.57, 6.68], [2.21, 9.75, 8.63], [2.58, 5.73, 8.49], [10.87, 8.45, 5.17], [5.21, 1.15, 7.57], [8.52, 5.16, 4.79], [8.01, 8.7, 7.57], [7.17, 5.76, 9.79], [3.91, 7.46, 5.38], [9.2, 3.07, 1.57], [7.35, 1.09, 5.29], [3.78, 8.74, 1.72], [1.62, 3.56, 7.8]], "Si": [[9.77, 2.94, 5.36], [6.46, 3.99, 0.8], [5.68, 2.29, 9.03], [0.58, 8.54, 3.42], [6.88, 0.4, 6.94], [9.33, 7.85, 4.35], [0.39, 2.36, 7.1], [7.67, 9.51, 4.74], [10.42, 5.11, 2.97], [2.77, 0.58, 6.07], [5.42, 5.43, 9.35], [1.6, 2.98, 4.54], [3.28, 4.97, 0.64], [7.96, 2.39, 8.96], [7.52, 2.98, 2.48], [2.58, 3.4, 9.39], [2.91, 0.31, 3.68], [0.29, 0.19, 4.8], [4.31, 2.22, 6.19], [7.03, 2.78, 4.66], [5.33, 9.53, 4.05], [10.46, 0.65, 10.52], [8.55, 1.91, 0.26], [0.7, 0.1, 1.64], [1.04, 2.49, 0.14], [0.89, 6.69, 2.02], [4.97, 2.08, 3.87], [10.31, 2.22, 2.8], [10.09, 0.55, 8.14], [3.42, 3.48, 2.57]]}}, "density": {"method": "It's an input.", "g_per_cm3": 2.15}, "pressure": {"method": "The static pressure at that density, in r²SCAN+rVV10 by our DFT code.", "known_error": "It was within 1.5 GPa of VASP's in 19 films. It depends on the quench, and isn't a prediction of a deposited film's stress.", "gpa": -3.0}, "thermal_conductivity": {"method": "Calculated by the harmonic theory of Allen and Feldman, in r²SCAN+rVV10 without spin, by our plane-wave PAW DFT code. That relaxed the cell's atoms again at its volume, to 0.003 eV/Å, and found its force constants by perturbation theory, at 500 eV and the k-point (¼, ¼, ¼). They were interpolated to 4×4×4 wavevectors. The long-ranged forces of the Born charges are left out in this cell, where the filled and empty levels at that k-point, which may be a defect's, lie within 0.5 eV, and the levels there are smeared by 0.05 eV. A mode's diffusivity sums its couplings to the others by the heat flux, and we gave that sum's delta function a Gaussian's standard deviation of 2 meV, which is four spacings of the lower half of the modes. The modes have Bose–Einstein statistics, and the structure is frozen at every temperature. Anharmonicity, the long free paths of sound waves, any electrons' heat and a film's interfaces are left out.", "known_error": "It failed its check, and can read far too low. For 17 films of silicon nitride, silicon and carbon at room temperature, it gave a median 0.7 of the measured value, and 0.4 to 1.0 for eight in ten. It told them apart no better than one constant does. Hydrogenated silicon came out at a third of the measured value, and a bulk diamond-like carbon at under a tenth. Three carbon films read 0.8 to 1.5 at room temperature, and 0.4 to 0.9 at 100 K.", "cautions": ["Some of these results are doubtful; see the notes after them."], "at_300_k_w_per_m_k": 1.03, "along_x_y_and_z_at_300_k_w_per_m_k": [1.07, 0.939, 1.09], "by_temperature_w_per_m_k": {"100 K": 0.403, "150 K": 0.637, "200 K": 0.812, "250 K": 0.94, "300 K": 1.03, "400 K": 1.16, "500 K": 1.23, "600 K": 1.28}, "notes_on_the_results": {"cautions": ["In this cell, halving or doubling the Gaussian changes the value at 100 K by 13%."]}}, "notes_on_the_results": {"remarks": ["3 of the 6 melts ended with crystallites or stacked layers, and are left out.", "The cells that count have small voids, as 2% of their volume lies over 2.5 Å from any atom."]}, "run_times": ["r²SCAN+rVV10 relaxation, perturbation theory and Allen–Feldman sums in our DFT code (100 atoms): 474 s on 16 vCPUs (AMD EPYC)."]}